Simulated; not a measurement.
{"formula": "As5Te7I", "space_group": "Cm", "property": "Seebeck coefficient against doping and temperature", "of": {"carriers": "electrons"}, "method": {"name": "Boltzmann equation at a constant relaxation time, on HSE06's bands with spin–orbit coupling, as our own script fitted them to its levels and r²SCAN's", "program": "The DFT code and BoltzTraP2 26.3.1", "known_error": "In our tests on 16 doped crystals with gaps under 1 eV in r²SCAN, it missed 66 measured coefficients by 20 μV/K in the median, and nine in ten by under 70. Our checks add no k-points between the lines that a note describes, so a value can occasionally be off by several times what they show, above all where many bands cross near an edge, as in a supercell."}, "notes": ["The undoped values hang on the gap, and the coefficient above all on the assumption that electrons and holes have the same relaxation time. At 300 K they hold only for a perfect crystal, since a real one's defects can outnumber so few carriers.", "Each mass is that of one parabolic band with as many electrons and the same conductivity or Seebeck coefficient. Those are of the electrons alone, and count the undoped crystal's own among them.", "The values without an axis are for grains of all orientations side by side. In so low a symmetry the axes are the conductivity's principal ones, which are found anew at each doping and temperature.", "While one sign of carrier conducts, the coefficient depends on how the relaxation time changes with energy, and not on its length. The second set of values has scattering in proportion to the density of states, which in doped crystals missed measurements by more, nearly always falling short, and sometimes had the wrong sign.", "The highest power factor is sought among the dopings of 10¹⁷ to 10²¹ per cm³ that give the coefficient the carriers' own sign, and leave the Fermi level within 0.5 eV of the gap.", "Doping only moves the Fermi level in the static crystal's bands, which is crude at 10²¹ per cm³. Phonon drag and polarons are left out, and whether the crystal can be so doped or so heated isn't calculated."], "caution": "The crystal's structure or ground state is in some doubt; see the notes after the results.", "values": {"net_doping_per_cm3": [1e+18, 1e+19, 1e+20, 1e+21], "seebeck_coefficient_microvolt_per_K": {"300 K": [-463, -271, -109, -23], "600 K": [-502, -363, -178, -49], "900 K": [-253, -350, -225, -76]}, "seebeck_coefficient_with_scattering_by_density_of_states_microvolt_per_K": {"300 K": [-347, -175, -64, 36], "600 K": [-459, -291, -126, 21], "900 K": [-317, -319, -168, -5]}, "seebeck_coefficient_by_axis_microvolt_per_K": {"best conducting": {"300 K": [-477, -284, -118, -11], "600 K": [-520, -372, -185, -31], "900 K": [-288, -361, -224, -56]}, "second": {"300 K": [-428, -239, -75, -48], "600 K": [-445, -326, -146, -83], "900 K": [-139, -302, -211, -124]}, "third": {"300 K": [-442, -253, -89, -91], "600 K": [-452, -345, -166, -141], "900 K": [-166, -332, -259, -146]}}, "conductivity_over_relaxation_time_1e18_per_ohm_m_s": {"300 K": [0.12, 1.1, 9.2, 52], "600 K": [0.1, 0.89, 8.1, 48], "900 K": [0.5, 0.92, 6.9, 44]}, "conductivity_over_relaxation_time_by_axis_1e18_per_ohm_m_s": {"best conducting": {"300 K": [0.24, 2.3, 21, 120], "600 K": [0.24, 2.0, 19, 110], "900 K": [1.1, 2.1, 16, 98]}, "second": {"300 K": [0.077, 0.71, 4.5, 21], "600 K": [0.053, 0.43, 3.4, 19], "900 K": [0.24, 0.4, 2.8, 18]}, "third": {"300 K": [0.032, 0.3, 2.2, 14], "600 K": [0.025, 0.2, 1.7, 15], "900 K": [0.13, 0.22, 1.6, 15]}}, "undoped_seebeck_coefficient_microvolt_per_K": {"300 K": -519, "600 K": -303, "900 K": -224}, "undoped_seebeck_coefficient_with_scattering_by_density_of_states_microvolt_per_K": {"300 K": -835, "600 K": -442, "900 K": -307}, "undoped_seebeck_coefficient_by_axis_microvolt_per_K": {"best conducting": {"300 K": -566, "600 K": -358, "900 K": -263}, "second": {"300 K": -445, "600 K": -164, "900 K": -99}, "third": {"300 K": -370, "600 K": -148, "900 K": -132}}, "undoped_conductivity_over_relaxation_time_1e18_per_ohm_m_s": {"300 K": 6e-05, "600 K": 0.045, "900 K": 0.47}, "undoped_conductivity_over_relaxation_time_by_axis_1e18_per_ohm_m_s": {"best conducting": {"300 K": 0.00012, "600 K": 0.097, "900 K": 1.1}, "second": {"300 K": 4.2e-05, "600 K": 0.025, "900 K": 0.23}, "third": {"300 K": 1.8e-05, "600 K": 0.012, "900 K": 0.13}}, "undoped_carriers_of_each_sign_per_cm3": {"300 K": 390000000000000.0, "600 K": 3.7e+17, "900 K": 4.8e+18}, "fermi_level_above_the_conduction_band_bottom_eV": {"300 K": [-0.06, 0.0, 0.09, 0.36], "600 K": [-0.19, -0.08, 0.06, 0.33], "900 K": [-0.23, -0.17, 0.01, 0.3]}, "conductivity_mass_in_electron_masses": {"300 K": [0.24, 0.25, 0.31, 0.54], "600 K": [0.31, 0.32, 0.35, 0.58], "900 K": [0.38, 0.38, 0.41, 0.64]}, "seebeck_mass_in_electron_masses": {"300 K": [0.79, 0.81, 0.86, 0.78], "600 K": [0.84, 0.84, 0.85, 0.83], "900 K": [0.85, 0.85, 0.86, 0.87]}, "highest_power_factor_over_relaxation_time_1e10_W_per_m_K2_s": {"300 K": 12, "600 K": 26, "900 K": 39}, "doping_at_that_power_factor_per_cm3": {"300 K": 5e+19, "600 K": 1e+20, "900 K": 2e+20}, "seebeck_coefficient_at_that_power_factor_microvolt_per_K": {"300 K": -151, "600 K": -161, "900 K": -167}, "gap_of_these_bands_eV": 0.57}, "structure": {"cell": {"a": 14.602, "b": 3.984, "c": 14.404, "beta": 109.48}, "sites": [["As", "2a", 0, 0, 0], ["As", "2a", 0.0383, 0, 0.6251], ["As", "2a", 0.302, 0, 0.7435], ["As", "2a", 0.3541, 0, 0.4149], ["As", "2a", 0.6852, 0, 0.2019], ["Te", "2a", 0.1586, 0, 0.3325], ["Te", "2a", 0.1926, 0, 0.0582], ["Te", "2a", 0.4688, 0, 0.1126], ["Te", "2a", 0.5749, 0, 0.5161], ["Te", "2a", 0.7642, 0, 0.8511], ["Te", "2a", 0.8462, 0, 0.5616], ["Te", "2a", 0.8826, 0, 0.2886], ["I", "2a", 0.4969, 0, 0.8095]], "relaxed_in": "r²SCAN+rVV10", "starting_structure": "a calculated one from the Materials Project"}, "ground_state": {"method": "r²SCAN+rVV10", "program": "dft", "energy_above_hull_meV_per_atom": 29, "magnetic_order": "none"}, "notes_on_the_results": {"notes": ["The bands are r²SCAN's, corrected by a fit to HSE06's own levels at 48 k-points. Near the edges the fit misses a point that is left out of it by about 8 meV, on average.", "The bands have a gap of 0.57 eV, against a gap of 0.36 eV in r²SCAN with spin–orbit coupling. HSE06 was made self-consistent on a thin k-mesh, which can widen a narrow gap by about 0.05 eV.", "The sums count the calculated bands' states within 1.2 eV of the band edges, with BoltzTraP2's limit on the Fermi function's argument (fd._FD_XMAX) set to 60. For the second set, our script finds the mean squared velocity at each energy in bins of 0.005 meV, on up to eight randomly shifted k-meshes.", "BoltzTraP2 interpolated the bands from 805 k-points that symmetry leaves distinct, and misses further points near the edges by about 2 meV. The crystal's lattice planes lie up to 13.6 Å apart, so each k-point near a band edge was put on a line of 12 across the zone, at right angles to those planes. As a check, the sums were repeated with lines of half as many, and with a Fourier series that is smoother from one line to the next, each time with other random shifts. That changes the given tables of Seebeck coefficients and conductivities by 4% or less, with a coefficient's size taken as at least 86 μV/K and at most 500.", "The undoped crystal's own electrons and holes change the coefficient by 10 μV/K or more up to 10¹⁸ per cm³ at 600 K and up to 10¹⁹ at 900 K, and the second set's often at heavier doping and lower temperature too. Those values hang on the gap, and on giving electrons and holes the same relaxation time.", "The remaining notes are on the crystal's structure and ground state.", "Another structure of this formula, one from the Materials Project in space group Cm too but with its atoms arranged differently, lies 16 meV per atom below the crystal.", "In r²SCAN+rVV10, a gap as narrow as this crystal's is often half the real one, or less."]}, "run_times": {"this_property": ["r²SCAN single point (13 atoms, 36 k-points): 21 s on 4 vCPUs (AMD EPYC).", "r²SCAN single point (13 atoms, 135 k-points): 22 s on 16 vCPUs (AMD EPYC).", "r²SCAN single point with band energies, 4 runs (13 atoms, 80 k-points): from 14 s (bands at 20 k-points) to 30 s (bands at 98 k-points) on 16 vCPUs (AMD EPYC), summing to 94 s.", "r²SCAN+SOC single point with band energies, 10 runs (13 atoms, 54 k-points): from 46 s (bands at 51 k-points) to 2.5 min (bands at 40 k-points) on 16 vCPUs, summing to 17 min.", "Gaussian-process model of a hybrid's correction to the bands, 4 runs: 3 to 4 s each on 4 vCPUs (Intel Xeon), summing to 14 s.", "HSE06+SOC single point with band energies, 6 runs (13 atoms, 12 k-points, light settings): from 3.0 min (bands at 6 k-points) to 5.5 min (bands at 9 k-points) on 32 vCPUs (Intel Xeon), summing to 25 min.", "r²SCAN+SOC single point with band energies, 7 runs (13 atoms, 54 k-points, bands at 66 k-points): 2.0 to 4.6 min each on 16 vCPUs (Intel Xeon), summing to 25 min.", "BoltzTraP2, band interpolation and Boltzmann transport, 3 runs (13 atoms, 24 bands): from 75 s to 2.3 min (both of those: 805 irreducible k-points) on 4 vCPUs (AMD EPYC), summing to 5.6 min.", "Together these used 25 vCPU-hours."]}}